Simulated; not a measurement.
{"formula": "Sr4Ni", "space_group": "Pm-3m", "property": "electric field gradients and quadrupole couplings", "method": {"name": "r²SCAN", "program": "dft", "known_error": "In our tests on 74 crystals, 83 quadrupole couplings of various elements lay typically 10% from the measured ones, and within 25% four times in five, though small ones can be far off."}, "notes": ["The gradients are for atoms at rest. Vzz is the tensor's principal value of largest size. A coupling is the size of eQVzz/h, for the isotope's tabulated quadrupole moment Q (Stone, IAEA, INDC(NDS)-0833, 2021). A site's number counts its element's sites in the structure's order."], "caution": "The crystal's structure or ground state is in some doubt; see the notes after the results.", "values": {"sites": {"Sr1": {"Vzz_1e21_V_per_m2": 0.0}, "Sr2": {"Vzz_1e21_V_per_m2": -5.47, "asymmetry": 0.0, "Vzz_axis": "along ⟨100⟩ (towards a neighbouring Ni)", "isotope": "87Sr", "quadrupole_coupling_size_MHz": 40.3, "highest_NQR_line_MHz": 6.72}, "Ni": {"Vzz_1e21_V_per_m2": 0.0}}}, "structure": {"cell": {"a": 6.016}, "sites": [["Sr", "1a", 0, 0, 0], ["Sr", "3c", 0, 0.5, 0.5], ["Ni", "1b", 0.5, 0.5, 0.5]], "relaxed_in": "r²SCAN", "starting_structure": "a calculated one from the Alexandria database"}, "ground_state": {"method": "r²SCAN", "program": "dft", "energy_above_hull_meV_per_atom": 62, "magnetic_order": "none"}, "notes_on_the_results": {"notes": ["The remaining notes are on the crystal's structure and ground state.", "Another structure of this formula, one from Alexandria in space group Cmce, lies 18 meV per atom below the crystal."]}, "run_times": {"this_property": ["r²SCAN single point with electric field gradients, 2 runs (5 atoms): 9 s (864 k-points) and 14 s (2,048 k-points) on 4 vCPUs (AMD EPYC)."]}}